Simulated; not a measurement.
{"material": "ZrIr₂ on α-Ga₂O₃(11-20)", "family": "contacts to zinc oxide and gallium oxide", "design": {"semiconductor": "alpha-Ga2O3", "face": "(11-20)", "contact": "ZrIr2"}, "name": "ZrIr₂ on α-Ga₂O₃(11-20)", "semiconductor": "alpha-Ga2O3", "semiconductor_face": "(11-20)", "contact": "ZrIr2", "contact_structure": "relaxed from COD 1522490", "contact_space_group": "Fd-3m", "spin": "none, so any magnetic order is left out", "terminating_element": null, "segregated_element": null, "method": "Periodic cells of alternating semiconductor and contact, each with two interfaces and its own orientation of the contact, which takes the strain. The learned potential PET-MAD chose each cell's endings and arrangement. Our DFT code then relaxed all but the semiconductor's middle in r²SCAN (PAW, 480 eV). A barrier joins r²SCAN's Fermi level to the bulk's HSE06 band edges through the electrostatic potential in that middle, with spin–orbit coupling in the valence edge. It and the interface energy are means of the cell's two interfaces. The interface energy is against the bulk semiconductor and the strained contact, whose strain energy is the learned potential's, at the chemical potentials given, which are in the middle of any range that is left free, and against the pure element for any added atoms. That with no reservoir has each cell at the potentials that favour it least, of those that the two crystals allow. A relaxation has settled once its forces are under 0.12 eV/Å and the next step promises under 0.03 eV, or once they are under 0.35 eV/Å and two steps have gained under 0.03 eV.", "check_against_measurements": {"summary": "This method failed its comparison with measurements on such contacts. Against published electron barriers of 28 contacts on ZnO and β-Ga₂O₃, it was 0.57 eV off (root mean square), and 0.28 eV too low on average. The difference between two contacts was 0.75 eV off, which is worse than the 0.25 eV of predicting none, as it makes barriers vary with the metal far more than measured ones do. Compounds and interface energies are unchecked. That comparison came before the search was made to favour stoichiometric faces, and a rerun of most of its cases was still worse than predicting none. The calculated gaps of ZnO and β-Ga₂O₃ are only 2.50 and 4.19 eV, against a measured 3.35 (as quoted in Allen's thesis, University of Canterbury, 2008) and 4.88 (as quoted by Mock et al., Physical Review B 96, 245205, 2017), so hole barriers are probably too low. So these values are this method's, and aren't known to be a real contact's.", "properties": {}}, "notes": ["with one cell, the barrier is that of the arrangement found, and another search could give a different one", "every interface is clean and at 0 K; the search lets the outer 3 to 4 Å of each crystal mix, which for a reactive metal can take up most or all of the contact, as that may be only 11 Å thick", "the search is short and can miss the lowest arrangement, and the barriers have no image lowering or band bending", "the k-mesh is shifted to leave out the zone's centre, so states at a band's very edge aren't sampled; a negative barrier means that the Fermi level lies in the band, and its size is rough", "VASP supplied the band edges' small steps from the k-mesh to the true extrema, and the spin–orbit shift", "in choosing the cells, any more or less O than a stoichiometric face has was priced at whichever end of the semiconductor's range of chemical potentials favours it least"], "caution": "Some of these results are doubtful; see the notes after them.", "electron_barrier_eV": 0.61, "hole_barrier_eV": 4.01, "hse06_band_gap_eV": 4.62, "interface_energy_J_per_m2": 0.55, "interface_energy_with_no_reservoir_J_per_m2": 1.01, "values_are": "means over the cells", "cells_without_a_result": 0, "barrier_standard_error_eV": 0.36, "barrier_standard_error_is": "from the difference between a cell's two interfaces", "chemical_potentials_against_the_elements_eV": {"Ga": -2.59, "O": -1.72, "Zr": -1.12, "Ir": -0.56}, "cells": [{"contact_face": "(110)", "contact_strains_percent": [5.1, -4.5], "area_angstrom2": 38.7, "formula": "Ga34Ir20O51Zr12", "electron_barrier_eV": 0.61, "hole_barrier_eV": 4.01, "interface_energy_J_per_m2": 0.55, "rough_electron_barriers_at_the_semiconductors_upper_and_lower_faces_from_the_field_in_its_middle_eV": [0.25, 0.97], "depth_of_the_deepest_atom_whose_bonding_differs_from_the_bulks_angstrom": 4.2, "k_mesh": [6, 4, 1], "largest_force_eV_per_angstrom": 0.119, "relaxation_settled": true, "thickest_mixed_layer_angstrom": 0.0, "contact_atoms": 32, "contact_atoms_over_3.6_angstrom_from_the_semiconductors": 19, "structure_from_the_learned_potential": {"lattice_angstrom": [[5.325, 0.0, 0.0], [0.659, 7.264, 0.0], [2.237, -3.118, 36.174]], "species": ["Zr", "Zr", "Ir", "Ir", "Ir", "Ir", "Zr", "Zr", "Ir", "Ir", "O", "O", "O", "Ga", "Ga", "Ga", "Ga", "O", "O", "O", "O", "O", "O", "Ga", "Ga", "Ga", "Ga", "O", "O", "O", "O", "O", "O", "Ga", "Ga", "Ga", "Ga", "O", "O", "O", "O", "O", "O", "Ga", "Ga", "Ga", "Ga", "O", "O", "O", "O", "O", "O", "Ga", "Ga", "Ga", "Ga", "O", "O", "O", "O", "O", "O", "Ga", "Ga", "Ga", "Ga", "O", "O", "O", "O", "O", "O", "Ga", "Ga", "Ga", "Ga", "O", "O", "O", "O", "O", "O", "Ga", "Ga", "Ga", "Ga", "O", "O", "O", "O", "O", "O", "Ga", "Ga", "Zr", "Zr", "Ir", "Ir", "Ir", "Zr", "Zr", "Ir", "Ir", "Ir", "Zr", "Zr", "Ir", "Ir", "Ir", "Ir", "Zr", "Zr", "Ir", "Ir", "Ir", "Ir"], "cartesian_positions_angstrom": [[4.591, 6.629, -16.559], [1.845, 4.835, -16.354], [2.72, 2.273, -16.209], [5.31, 1.839, -16.194], [4.55, 4.209, -15.301], [1.514, 0.198, -14.824], [4.067, 0.826, -13.789], [1.29, 2.945, -13.813], [3.179, 5.472, -13.688], [0.57, 5.681, -13.561], [4.907, 2.448, -12.854], [2.199, 2.805, -11.972], [3.445, 0.634, -11.794], [4.655, 6.076, -11.398], [1.973, 4.822, -11.353], [4.046, 2.576, -11.166], [1.746, 1.042, -11.012], [3.885, 4.376, -10.584], [2.338, 6.535, -10.458], [0.19, 1.783, -10.237], [2.86, 1.871, -9.629], [1.196, 4.338, -9.599], [5.076, 6.514, -9.54], [4.603, 4.708, -8.764], [1.663, 6.182, -8.712], [4.323, 1.008, -8.701], [1.346, 2.646, -8.689], [4.797, 2.942, -8.0], [0.867, 0.712, -7.976], [3.144, 5.424, -7.768], [0.494, 5.435, -7.241], [3.54, 0.705, -6.996], [2.129, 2.922, -6.984], [4.351, 6.205, -6.227], [4.032, 2.587, -6.237], [1.962, 4.68, -6.212], [1.635, 1.04, -6.227], [3.869, 4.35, -5.488], [2.445, 6.532, -5.49], [5.495, 1.82, -5.272], [2.828, 1.816, -4.733], [1.2, 4.344, -4.498], [5.111, 6.549, -4.504], [1.357, 2.582, -3.738], [4.298, 1.05, -3.738], [4.627, 4.682, -3.738], [1.687, 6.214, -3.738], [0.873, 0.713, -2.982], [4.781, 2.919, -2.982], [3.157, 5.448, -2.76], [5.819, 5.448, -2.225], [3.536, 0.713, -2.003], [2.119, 2.919, -2.003], [4.349, 6.214, -1.246], [1.965, 4.682, -1.246], [1.635, 1.05, -1.246], [4.019, 2.582, -1.246], [3.865, 4.345, -0.489], [2.449, 6.551, -0.489], [5.49, 1.816, -0.267], [2.827, 1.816, 0.267], [1.203, 4.345, 0.489], [5.111, 6.551, 0.489], [1.357, 2.582, 1.246], [4.298, 1.05, 1.246], [4.627, 4.682, 1.246], [1.687, 6.214, 1.246], [0.873, 0.713, 2.003], [4.781, 2.919, 2.003], [3.157, 5.448, 2.225], [0.494, 5.448, 2.76], [3.536, 0.713, 2.982], [2.119, 2.919, 2.982], [4.349, 6.214, 3.738], [1.965, 4.682, 3.738], [1.635, 1.05, 3.738], [4.019, 2.582, 3.738], [3.854, 4.326, 4.566], [2.477, 6.567, 4.493], [5.507, 1.889, 4.778], [2.898, 1.824, 5.339], [1.216, 4.32, 5.549], [5.194, 6.503, 5.421], [1.781, 6.162, 6.199], [4.351, 0.954, 6.139], [4.631, 4.724, 6.276], [1.432, 2.57, 6.312], [0.899, 0.776, 6.875], [3.292, 5.67, 7.157], [4.924, 3.276, 7.534], [0.709, 5.775, 7.824], [2.127, 3.083, 8.012], [3.899, 0.721, 8.005], [3.591, 6.348, 8.889], [0.394, 0.288, 8.654], [0.768, 4.197, 9.084], [3.462, 2.314, 9.293], [4.013, 4.824, 10.729], [1.647, 0.425, 10.625], [5.405, 2.583, 11.33], [4.006, 0.015, 11.957], [1.812, 5.304, 12.173], [2.741, 2.61, 11.972], [4.471, 4.114, 13.358], [1.067, 0.872, 13.164], [1.504, 3.369, 14.581], [4.125, 1.623, 14.635], [5.963, 6.091, 14.62], [3.353, 6.325, 14.248], [1.542, 0.844, 15.732], [4.25, 4.561, 16.027], [3.803, -0.193, 17.308], [1.734, 5.365, 17.074], [2.608, 2.748, 17.265], [5.195, 2.327, 17.133], [4.416, 4.352, 18.663], [1.33, 0.532, 18.32]]}, "structure_relaxed_in_r2scan": {"lattice_angstrom": [[5.325, 0.0, 0.0], [0.659, 7.264, 0.0], [2.313, -3.644, 36.157]], "species": ["Zr", "Zr", "Ir", "Ir", "Ir", "Ir", "Zr", "Zr", "Ir", "Ir", "O", "O", "O", "Ga", "Ga", "Ga", "Ga", "O", "O", "O", "O", "O", "O", "Ga", "Ga", "Ga", "Ga", "O", "O", "O", "O", "O", "O", "Ga", "Ga", "Ga", "Ga", "O", "O", "O", "O", "O", "O", "Ga", "Ga", "Ga", "Ga", "O", "O", "O", "O", "O", "O", "Ga", "Ga", "Ga", "Ga", "O", "O", "O", "O", "O", "O", "Ga", "Ga", "Ga", "Ga", "O", "O", "O", "O", "O", "O", "Ga", "Ga", "Ga", "Ga", "O", "O", "O", "O", "O", "O", "Ga", "Ga", "Ga", "Ga", "O", "O", "O", "O", "O", "O", "Ga", "Ga", "Zr", "Zr", "Ir", "Ir", "Ir", "Zr", "Zr", "Ir", "Ir", "Ir", "Zr", "Zr", "Ir", "Ir", "Ir", "Ir", "Zr", "Zr", "Ir", "Ir", "Ir", "Ir"], "cartesian_positions_angstrom": [[4.518, 6.667, -16.598], [1.781, 4.925, -16.286], [2.626, 2.326, -16.104], [5.199, 1.919, -16.202], [4.514, 4.287, -15.274], [1.406, 0.179, -14.898], [4.017, 0.883, -13.839], [1.267, 2.979, -13.772], [3.234, 5.603, -13.622], [0.604, 5.659, -13.552], [4.868, 2.463, -12.849], [2.166, 2.8, -11.95], [3.48, 0.683, -11.776], [4.6, 6.076, -11.418], [1.96, 4.889, -11.394], [4.046, 2.574, -11.153], [1.763, 1.053, -10.99], [3.878, 4.356, -10.544], [2.358, 6.556, -10.428], [0.196, 1.803, -10.198], [2.853, 1.864, -9.589], [1.2, 4.356, -9.566], [5.074, 6.521, -9.526], [4.598, 4.711, -8.777], [1.657, 6.171, -8.718], [4.328, 1.004, -8.705], [1.339, 2.659, -8.693], [4.793, 2.954, -7.972], [0.862, 0.691, -7.955], [3.151, 5.438, -7.746], [0.495, 5.437, -7.214], [3.536, 0.708, -6.98], [2.12, 2.925, -6.969], [4.352, 6.204, -6.233], [4.024, 2.587, -6.241], [1.967, 4.687, -6.22], [1.633, 1.044, -6.235], [3.871, 4.347, -5.471], [2.449, 6.545, -5.472], [5.489, 1.819, -5.251], [2.827, 1.814, -4.714], [1.202, 4.347, -4.487], [5.114, 6.548, -4.493], [1.357, 2.582, -3.738], [4.298, 1.05, -3.738], [4.627, 4.682, -3.738], [1.687, 6.214, -3.738], [0.873, 0.713, -2.982], [4.781, 2.919, -2.982], [3.157, 5.448, -2.76], [5.819, 5.448, -2.225], [3.536, 0.713, -2.003], [2.119, 2.919, -2.003], [4.349, 6.214, -1.246], [1.965, 4.682, -1.246], [1.635, 1.05, -1.246], [4.019, 2.582, -1.246], [3.865, 4.345, -0.489], [2.449, 6.551, -0.489], [5.49, 1.816, -0.267], [2.827, 1.816, 0.267], [1.203, 4.345, 0.489], [5.111, 6.551, 0.489], [1.357, 2.582, 1.246], [4.298, 1.05, 1.246], [4.627, 4.682, 1.246], [1.687, 6.214, 1.246], [0.873, 0.713, 2.003], [4.781, 2.919, 2.003], [3.157, 5.448, 2.225], [0.494, 5.448, 2.76], [3.536, 0.713, 2.982], [2.119, 2.919, 2.982], [4.349, 6.214, 3.738], [1.965, 4.682, 3.738], [1.635, 1.05, 3.738], [4.019, 2.582, 3.738], [3.866, 4.34, 4.498], [2.468, 6.561, 4.474], [5.489, 1.841, 4.747], [2.879, 1.832, 5.325], [1.232, 4.338, 5.482], [5.143, 6.53, 5.431], [1.736, 6.156, 6.207], [4.312, 0.988, 6.229], [4.624, 4.739, 6.213], [1.372, 2.552, 6.291], [0.836, 0.704, 6.922], [3.236, 5.568, 7.141], [4.949, 3.157, 7.223], [0.633, 5.659, 7.83], [2.093, 2.909, 8.024], [3.839, 0.628, 8.062], [3.505, 6.052, 8.923], [0.299, 0.2, 8.727], [0.609, 3.978, 8.97], [3.136, 1.986, 9.484], [3.931, 4.413, 10.695], [1.622, -0.013, 10.687], [5.51, 2.242, 11.152], [3.964, -0.474, 12.026], [1.731, 4.759, 12.16], [2.853, 2.127, 12.196], [4.656, 3.777, 13.273], [1.033, 0.479, 13.249], [1.525, 2.954, 14.724], [4.111, 1.232, 14.652], [5.862, 5.746, 14.754], [3.246, 5.827, 14.217], [1.611, 0.332, 15.816], [4.047, 3.991, 15.886], [3.919, -0.608, 17.278], [1.757, 4.926, 17.121], [2.857, 2.108, 17.409], [5.488, 2.144, 17.061], [4.458, 4.056, 18.545], [1.158, 0.111, 18.362]]}}], "notes_on_the_results": {"notes": ["at electron barriers under 0.27 eV the Fermi level is inside r²SCAN's own conduction band, whose electrons may hold the barrier up", "the search could add or remove atoms at the chemical potentials given, as if from a reservoir, and the interface energy includes what that gained; had the two crystals been their only source, with pure elements left over, the same cells would give 1.01 J/m², or less if those elements reacted in turn"]}, "run_times": ["structure search with the learned potential PET-MAD (117 atoms): 685 s on 16 vCPUs (AMD EPYC).", "r²SCAN relaxation in our DFT code (117 atoms): 623 s on 16 vCPUs (Intel Xeon).", "r²SCAN single point in our DFT code (117 atoms): 534 s on 16 vCPUs (AMD EPYC)."]}